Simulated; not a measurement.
{"series": "Capture at the levels of Ge_Si–v_C in 4H-SiC", "what_changes": "the charge", "about": "These values are gathered from the members' own records, and the series may have further members that aren't given here. A pair of members is compared in the methods that have both. The methods disagree on it if two put it in opposite orders, each by more than any stated margin, and it's otherwise too close to tell if one is within that margin. Signs are counted likewise. A percentage is null where the mean size is within the margin. Agreement between methods doesn't show that they're right.", "quantities": [{"quantity": "the level above the valence band, in eV", "methods_and_checks": ["DFT, in supercells of 120 to 224 sites, with the screened hybrid HSE06, r²SCAN with 1/ε∞ of exact exchange (DD-r²SCAN), the middle-range hybrid HISS and plain r²SCAN. Each has its own band edges and its own curves, along the line between the two charges' minima. A small v is a vacancy. HSE06's levels passed their lab check, missing 55 measured ones, mostly in Si, Ge and GaN, by 0.13 eV on average (10% of the gap), while HISS's and r²SCAN's failed it. HSE06's differences within a host missed by 0.14 eV, nearly their own mean size, its only three in oxides were about 0.4 eV too shallow, and no gate oxide or silicon nitride was checked."], "members": [{"member": "(+2/+1)", "note": "It lies on the hexagonal site of Si and the quasi-cubic site of C. Its own record has further notes.", "HSE06": 1.65, "DD-r²SCAN": 1.73, "HISS": 2.01, "r²SCAN": 1.19}, {"member": "(+1/0)", "note": "It lies on the hexagonal site of Si and the quasi-cubic site of C. Its own record has further notes.", "HSE06": 1.72, "DD-r²SCAN": 1.94, "HISS": 2.07, "r²SCAN": 1.41}, {"member": "(0/-1)", "note": "It lies on the hexagonal site of Si and the quasi-cubic site of C. Its own record has further notes.", "HSE06": 2.68, "DD-r²SCAN": 2.76, "HISS": 3.05, "r²SCAN": 2.2}, {"member": "(-1/-2)", "note": "It lies on the hexagonal site of Si and the quasi-cubic site of C.", "HSE06": 2.75, "DD-r²SCAN": 2.92, "HISS": 3.12, "r²SCAN": 2.36}], "agreement": {"margin": 0.03, "all methods": {"on_each_member's_sign": {"agree": 4, "disagree": 0}, "on_each_pair's_order": {"agree": 6, "disagree": 0}}, "DD-r²SCAN against HSE06": {"on_each_member's_sign": {"agree": 4, "disagree": 0}, "on_each_pair's_order": {"agree": 6, "disagree": 0}, "mean_difference": 0.137, "mean_absolute_difference_as_percent_of_the_mean_size": 6.2, "mean_absolute_difference_in_changes_between_members_as_percent_of_their_mean_size": 12.0}, "HISS against HSE06": {"on_each_member's_sign": {"agree": 4, "disagree": 0}, "on_each_pair's_order": {"agree": 6, "disagree": 0}, "mean_difference": 0.362, "mean_absolute_difference_as_percent_of_the_mean_size": 16.5, "mean_absolute_difference_in_changes_between_members_as_percent_of_their_mean_size": 1.6}, "r²SCAN against HSE06": {"on_each_member's_sign": {"agree": 4, "disagree": 0}, "on_each_pair's_order": {"agree": 6, "disagree": 0}, "mean_difference": -0.41, "mean_absolute_difference_as_percent_of_the_mean_size": 18.6, "mean_absolute_difference_in_changes_between_members_as_percent_of_their_mean_size": 13.6}}}, {"quantity": "the mean of the two charges' relaxation energies, in eV", "methods_and_checks": ["DFT, in supercells of 120 to 224 sites, with the screened hybrid HSE06, r²SCAN with 1/ε∞ of exact exchange (DD-r²SCAN), the middle-range hybrid HISS and plain r²SCAN. Each has its own band edges and its own curves, along the line between the two charges' minima. A small v is a vacancy. These missed their lab check: 20 in HSE06, mostly in GaN, were too large by 0.17 eV on average (53% of their mean), as an offset and not a factor, though changes within a host were good to 28%."], "members": [{"member": "(+2/+1)", "note": "It lies on the hexagonal site of Si and the quasi-cubic site of C. Its own record has further notes.", "HSE06": 0.56, "DD-r²SCAN": 0.56, "HISS": 0.6, "r²SCAN": 0.52}, {"member": "(+1/0)", "note": "It lies on the hexagonal site of Si and the quasi-cubic site of C. Its own record has further notes.", "HSE06": 0.66, "DD-r²SCAN": 0.68, "HISS": 0.74}, {"member": "(0/-1)", "note": "It lies on the hexagonal site of Si and the quasi-cubic site of C. Its own record has further notes.", "HSE06": 0.53, "DD-r²SCAN": 0.56, "HISS": 0.6, "r²SCAN": 0.51}, {"member": "(-1/-2)", "note": "It lies on the hexagonal site of Si and the quasi-cubic site of C.", "HSE06": 0.65, "DD-r²SCAN": 0.68, "r²SCAN": 0.61}]}, {"quantity": "the classical barrier to capturing an electron, in eV, where the level is in the gap and the curves give one under 2.5", "methods_and_checks": ["DFT, in supercells of 120 to 224 sites, with the screened hybrid HSE06, r²SCAN with 1/ε∞ of exact exchange (DD-r²SCAN), the middle-range hybrid HISS and plain r²SCAN. Each has its own band edges and its own curves, along the line between the two charges' minima. A small v is a vacancy. These missed their lab check: half of 16 in HSE06 were 0.12 to 2.3 eV where the measured activation energy is under 0.09, so a high one doesn't show that the real capture is slow."], "members": [{"member": "(+2/+1)", "note": "It lies on the hexagonal site of Si and the quasi-cubic site of C. Its own record has further notes. HSE06's and HISS's rest on an extended curve."}, {"member": "(+1/0)", "note": "It lies on the hexagonal site of Si and the quasi-cubic site of C. Its own record has further notes. HSE06's, DD-r²SCAN's, HISS's and r²SCAN's rest on an extended curve."}, {"member": "(0/-1)", "note": "It lies on the hexagonal site of Si and the quasi-cubic site of C. Its own record has further notes. DD-r²SCAN's and HISS's rest on an extended curve.", "HSE06": 0.0, "DD-r²SCAN": 0.02, "HISS": 0.0, "r²SCAN": 0.0}, {"member": "(-1/-2)", "note": "It lies on the hexagonal site of Si and the quasi-cubic site of C.", "HSE06": 0.04, "DD-r²SCAN": 0.01, "HISS": 0.02, "r²SCAN": 0.07}]}, {"quantity": "the classical barrier to capturing a hole, in eV, where the level is in the gap and the curves give one under 2.5", "methods_and_checks": ["DFT, in supercells of 120 to 224 sites, with the screened hybrid HSE06, r²SCAN with 1/ε∞ of exact exchange (DD-r²SCAN), the middle-range hybrid HISS and plain r²SCAN. Each has its own band edges and its own curves, along the line between the two charges' minima. A small v is a vacancy. These missed their lab check: half of 16 in HSE06 were 0.12 to 2.3 eV where the measured activation energy is under 0.09, so a high one doesn't show that the real capture is slow."], "members": [{"member": "(+2/+1)", "note": "It lies on the hexagonal site of Si and the quasi-cubic site of C. Its own record has further notes."}, {"member": "(+1/0)", "note": "It lies on the hexagonal site of Si and the quasi-cubic site of C. Its own record has further notes. r²SCAN's rests on an extended curve."}, {"member": "(0/-1)", "note": "It lies on the hexagonal site of Si and the quasi-cubic site of C. Its own record has further notes. HSE06's and DD-r²SCAN's rest on an extended curve."}, {"member": "(-1/-2)", "note": "It lies on the hexagonal site of Si and the quasi-cubic site of C. HSE06's is over 2.5."}]}]}